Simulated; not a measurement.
{"formula": "Sc2ZrFe4Si4", "space_group": "Immm", "property": "relaxed structure and formation energy", "method": {"name": "r²SCAN", "program": "dft", "known_error": "On magnetic metals in our tests, it missed measured formation enthalpies by 0.08 eV per atom and volumes by 2% on average. Its competing phases and elements may have used any of our builds. Put on one zero, their energies agreed within 0.13 meV per atom in nine of ten, but about one magnetic run in fifty ended in another state."}, "notes": ["A learned potential took the relaxation's first steps, and DFT finished it. No distortion of lower symmetry was looked for, except any that an order of spins or orbitals brings, so the crystal may be unstable against one.", "The hull is built from a list of measured and predicted phases of these elements, in the same method. Most of those were relaxed by a learned potential and then loosely by DFT, which in a few left the potential's cell as it was.", "In our tests the cohesive energies of 22 transition metals missed by 0.4 eV per atom on average, and a compound carries its elements' errors in proportion.", "The states at the Fermi level are averaged over about 0.1 eV.", "A label such as Si1 counts that element's sites, in the structure's order.", "Our list of phases has no other structure of this formula, so none was compared.", "r²SCAN puts the magnetic metals Cr, Fe and Co too low in energy beside many of their compounds, so one that has been made can seem unstable, most of all where that element is among its competing phases. In our tests, the formation energies of CoSb, Co₂P, Zr₂Co, HfCo₂, FeGe, FeSi and Cr₃Si lay about 0.1 to 0.2 eV per atom above measured ones, but those of Pt's alloys with Cr or Fe (CrPt₃, FePt, FePt₃ and Fe₃Pt) lay about as far below.", "r²SCAN can give a metal moments that are too large, or that the real one lacks, and can choose the wrong order."], "caution": "Some of these results are doubtful; see the notes after them.", "structure": {"cell": {"a": 3.906, "b": 6.525, "c": 12.753}, "sites": [["Sc", "4i", 0, 0, 0.3756], ["Zr", "2b", 0, 0.5, 0.5], ["Fe", "8l", 0, 0.1826, 0.1752], ["Si", "4g", 0, 0.3093, 0], ["Si", "4j", 0.5, 0, 0.2245]], "relaxed_in": "r²SCAN", "before_relaxation": {"source": "a calculated one from the Open Quantum Materials Database", "space_group": "Immm", "cell": {"a": 3.83, "b": 6.52, "c": 12.647}, "sites": [["Sc", "4i", 0, 0, 0.3749], ["Zr", "2b", 0, 0.5, 0.5], ["Fe", "8l", 0, 0.1897, 0.1777], ["Si", "4g", 0, 0.3074, 0], ["Si", "4j", 0.5, 0, 0.2217]]}}, "values": {"formation_energy_eV_per_atom": -0.579, "energy_above_hull_meV_per_atom": 37, "cohesive_energy_eV_per_atom": 5.22, "band_gap_eV": 0.0, "states_at_fermi_level_per_eV_per_atom": 0.49, "unenhanced_sommerfeld_coefficient_mJ_per_K2_per_mol_of_atoms": 1.15, "density_g_per_cm3": 5.28, "volume_Å3_per_atom": 14.78, "magnetic_order": "antiferromagnetic", "kind_of_order_is_decided_in_this_method": true, "net_moment_μB_per_formula_unit": 0.0, "dimensions_of_bonding": 3, "is_polar": false, "nearest_neighbours_Å": {"Fe–Si": 2.37, "Sc–Si": 2.74, "Zr–Si": 2.81}, "neighbours": {"Sc": "6 Si (2 at 2.74 and 4 at 2.81 Å), 6 Fe (2 at 2.82 and 4 at 2.92 Å), 1 Sc at 3.17 Å and 2 Zr at 3.63 Å [2 more Si at 3.50 Å]", "Zr": "6 Si (4 at 2.81 and 2 at 2.86 Å), 8 Fe at 3.20 Å and 4 Sc at 3.63 Å", "Fe": "4 Si (2 at 2.37, 1 at 2.38 and 1 at 2.43 Å), 3 Fe (1 at 2.38 and 2 at 2.87 Å), 3 Sc (1 at 2.82 and 2 at 2.92 Å) and 2 Zr at 3.20 Å", "Si1": "2 Fe at 2.38 Å, 1 Si at 2.49 Å, 4 Sc at 2.81 Å and 2 Zr at 2.81 Å", "Si2": "6 Fe (4 at 2.37 and 2 at 2.43 Å), 2 Sc at 2.74 Å and 1 Zr at 2.86 Å"}, "shortest_distances_of_other_pairs_Å": {"Zr–Zr": 3.91}, "lowest_mixture_of_other_formulas": [{"formula": "ScFe2Si2", "space_group": "Pbcm", "share_of_atoms": 0.455, "formation_energy_eV_per_atom": -0.567, "structure_is_from": "the Materials Project"}, {"formula": "ScFeSi", "space_group": "Pnma", "share_of_atoms": 0.273, "formation_energy_eV_per_atom": -0.607, "structure_is_from": "the Materials Project"}, {"formula": "ZrFeSi", "space_group": "Pnma", "share_of_atoms": 0.273, "formation_energy_eV_per_atom": -0.705, "structure_is_from": "the Materials Project"}], "energy_above_that_mixture_meV_per_atom": 37}, "notes_on_the_results": {"notes": ["The formation energy is relative to hcp Sc (ferromagnetic in r²SCAN, unlike the real metal; the moments lower that metal by about 40 meV per Sc atom), ω-Zr (lower in r²SCAN than its usual form), ferromagnetic bcc Fe and diamond Si.", "In its magnetic order, a distortion shifts atoms by up to 0.02 Å, which is averaged out in the structure that is given."]}, "run_times": {"relaxation_and_ground_state": ["The learned potential PET-OMat, first guess at the structure, which DFT may not use (11 atoms): 14 s on 4 vCPUs (AMD EPYC).", "r²SCAN single point, 3 runs (11 atoms): from 14 s (72 k-points, spin-polarised) to 23 s (288 k-points, spin-polarised, light settings) on 4 vCPUs (Intel Xeon), summing to 53 s.", "r²SCAN single point, 20 runs (spin-polarised): from 7 s (11 atoms, 300 k-points, light settings) to 47 s (22 atoms, 256 k-points) on 16 vCPUs, summing to 6.6 min.", "r²SCAN relaxation, 7 runs (spin-polarised): from 18 s (11 atoms, 240 k-points, 7 steps) to 71 s (22 atoms, 135 k-points, 7 steps) on 16 vCPUs, summing to 4.7 min.", "r²SCAN single point (22 atoms, 150 k-points, spin-polarised, light settings): 44 s on 16 vCPUs (Intel Xeon).", "r²SCAN single point with band energies (22 atoms, 256 k-points, bands at 241 k-points, spin-polarised): 98 s on 16 vCPUs (AMD EPYC).", "Together these used 3.7 vCPU-hours."]}}